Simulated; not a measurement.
{"material": "amorphous Al₅₄Hf₃₂Zr₁₄ oxide", "nominal_atomic_percent": {"Al": 19.78, "Hf": 11.72, "O": 63.37, "Zr": 5.13}, "how_its_cells_were_made": "The learned potential PET-MAD-S 1.6 cooled 6 melts of about 101 atoms (starting temperature 3700 to 4400 K) at 82 to 96 K/ps, with its pressure corrected to DFT's, to 45% of their starting temperature, and then to 300 K in a few ps. VASP, in r²SCAN+rVV10 without spin, then relaxed each glass's atoms and volume at 0 K. Springs kept the hot anions from pairing. So fast a quench leaves more disorder than a real glass has, and the composition may really crystallise or unmix.", "cells": 6, "density": {"method": "The volume that VASP's r²SCAN+rVV10 gave after the learned potential's quench.", "known_error": "It was 4% from the measured density (root mean square) in 45 oxide glasses and dense films.", "g_per_cm3": 5.87}, "thermal_conductivity": {"method": "Calculated by the harmonic theory of Allen and Feldman, in r²SCAN+rVV10 without spin, by our plane-wave PAW DFT code. That relaxed each cell's atoms again at its volume, to 0.003 eV/Å, and found its force constants by perturbation theory, at 500 eV and Γ. They were interpolated to 4×4×4 wavevectors, with the long-ranged forces of the Born charges. A mode's diffusivity sums its couplings to the others by the heat flux, and we gave that sum's delta function a Gaussian's standard deviation of 1.3 to 1.4 meV, which is four spacings of the lower half of the modes. The modes have Bose–Einstein statistics, and the structure is frozen at every temperature. Anharmonicity, the long free paths of sound waves, any electrons' heat and a film's interfaces are left out.", "known_error": "It usually reads low, and it failed its check on films. For about 55 bulk oxide glasses at room temperature, it gave a median 0.8 of the measured value, and 0.65 to 1.1 for eight in ten. About a quarter of those were measured as diffusivities, which we multiplied by our own heat capacities. For 19 oxide and nitride films the median was 0.8 too, but that range was 0.5 to 1.6, and it predicted the changes between one laboratory's films no better than assuming none. In–Zn and In–Ga–Zn oxides read 0.45 to 0.75, and no oxide of Hf or Zr could be checked. Other temperatures are nearly unchecked, and the cold values can be much lower still, as Si₃N₄'s was at 100 K.", "numerical_tests": "In tests on three to fourteen oxide cells each, other k-points, a higher cutoff or HSE06 moved the value at 300 K by under 2%. Twice the atoms moved Al₂O₃'s by 2%, and SiO₂'s by −1 ± 8%. VASP's force constants, with our own sum, agreed within 3% in two cells.", "cautions": ["Some of these results are doubtful; see the notes after them."], "at_300_k_w_per_m_k": 0.964, "its_standard_error_over_the_cells": 0.02, "by_cell_at_300_k_w_per_m_k": {"1": 0.914, "2": 0.936, "3": 0.99, "4": 0.982, "5": 1.03, "6": 0.936}, "thermal_diffusivity_at_300_k_mm2_per_s": 0.386, "by_temperature_w_per_m_k": {"100 K": 0.399, "150 K": 0.6, "200 K": 0.758, "250 K": 0.877, "300 K": 0.964, "400 K": 1.08, "500 K": 1.14, "600 K": 1.18}, "notes_on_the_results": {"cautions": ["In cell 5, some interpolated modes away from Γ are imaginary, and are left out."]}}, "minimum_thermal_conductivity": {"method": "Cahill and Pohl's formula, for comparison, with the speeds of sound from Voigt's averages of VASP's r²SCAN+rVV10 elastic constants. For those a learned potential proposed how the ions follow a strain.", "known_error": "For about 75 oxides and nitrides, the value at 300 K was a median 1.0 times the measured one, and 0.7 to 1.6 for eight in ten. Such cells' Young's moduli average about a fifth under the measured ones, so the speeds are probably a tenth low.", "longitudinal_and_transverse_speeds_km_per_s": [5.92, 3.1], "at_300_k_w_per_m_k": 1.1, "at_high_temperature_w_per_m_k": 1.3}, "thermodynamics": {"method": "Our harmonic sums over the same r²SCAN+rVV10 modes of our DFT code, at constant volume.", "known_error": "They weren't checked against measurements. They leave out anharmonicity, expansion, the glass transition and the configurational entropy.", "heat_capacity_j_per_g_k": {"100 K": 0.15, "150 K": 0.241, "200 K": 0.318, "250 K": 0.379, "300 K": 0.425, "400 K": 0.487, "500 K": 0.524, "600 K": 0.547}, "vibrational_entropy_at_300_k_j_per_k_and_mole_of_atoms": 16.5, "zero_point_energy_mev_per_atom": 79.3}, "vibrations": {"method": "Our sums over the same harmonic r²SCAN+rVV10 modes and Allen–Feldman diffusivities of our DFT code, with the cells pooled. A participation ratio is 1 where all atoms share a mode's energy equally.", "known_error": "They weren't checked against measurements. In four cells of various glasses, VASP's wavenumbers agreed within about 5 cm⁻¹ (root mean square). So small a cell describes the lowest band poorly, and overstates a localised mode's participation ratio.", "columns": ["per cent of the modes", "their mean diffusivity in mm²/s", "per cent of the conductivity at 300 K", "their mean participation ratio at Γ", "per cent of the infrared intensity at Γ, by the Born charges of every cell"], "by_wavenumber_per_cm": {"0 to 100": [6.0, 0.634, 13.9, 0.17, 0.9], "100 to 200": [14.4, 0.411, 21.0, 0.28, 4.0], "200 to 300": [14.7, 0.396, 19.2, 0.42, 10.9], "300 to 400": [14.2, 0.386, 16.2, 0.44, 15.7], "400 to 500": [13.6, 0.357, 12.4, 0.4, 18.0], "500 to 600": [12.1, 0.314, 8.2, 0.36, 18.6], "600 to 700": [9.0, 0.289, 4.5, 0.31, 14.0], "700 to 800": [8.3, 0.254, 3.0, 0.24, 9.0], "800 to 900": [5.8, 0.223, 1.4, 0.17, 6.6], "900 to 1000": [1.7, 0.145, 0.2, 0.07, 2.0], "1000 to 1100": [0.1, 0.046, 0.0, 0.02, 0.2]}}, "dielectric_response": {"method": "Perturbation theory in r²SCAN+rVV10 by our DFT code, on a shifted 2×2×2 mesh, with the ions' part from the harmonic modes at Γ. One soft mode can dominate that part in a cell, so these are medians over every cell.", "known_error": "These weren't themselves checked against measurements. In 356 oxide cells both constants were a median 2% above those of a method in VASP, whose static constant erred by about 25% against measured oxides. That one was 1.6 to 1.8 times too high for five of nine films with much La or Zr, and only 0.4 to 0.6 of the four highest measured constants, those of Nb₂O₅, SrTa₂O₆, LaLuO₃ and a bismuth borate.", "electronic_dielectric_constant": 3.62, "static_dielectric_constant": 15.5, "mean_born_charges_e": {"Al": 2.93, "Hf": 4.79, "O": -2.2, "Zr": 4.88}}, "run_times": ["r²SCAN+rVV10 relaxation, perturbation theory with a field and Allen–Feldman sums in our DFT code, 6 runs (101 atoms): 523 to 562 s each on 16 vCPUs (AMD EPYC)."]}